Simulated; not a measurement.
{"formula": "SrMg2Au", "space_group": "Cmcm", "property": "electron–phonon coupling and superconductivity", "method": {"name": "Harmonic phonons and their coupling to the electrons by linear response in r²SCAN, without spin–orbit coupling, and then the isotropic Eliashberg equations, with an assumed μ* of 0.13, the conventional value (arXiv:cond-mat/9604124), which we take at the phonons' root mean square energy", "program": "dft", "known_error": "In our tests on 39 superconductors it gave 0.3 to 5.5 times the measured transition temperature, and typically 1.3 times, on 20 its λ was typically 1.5 times the value inferred from experiment, and a few metals that hardly superconduct, or don't, got transitions of up to 12 K."}, "notes": ["The mesh of phonons stands for a supercell 11 Å wide. The electrons' smearing of 0.4 eV, with which the phonons were calculated, can hide a weak charge-density wave. For the sums over the Fermi surface, the phonons and their coupling were interpolated onto a much denser mesh.", "Spin–orbit coupling is left out, which may matter with Au.", "A transition temperature of zero means that none was found down to 0.1 K."], "caution": "Some of these results are doubtful; see the notes after them.", "structure": {"cell": {"a": 4.43, "b": 11.314, "c": 8.362}, "sites": [["Sr", "4c", 0, 0.0523, 0.25], ["Mg", "8f", 0, 0.3355, 0.0589], ["Au", "4c", 0, 0.7701, 0.25]], "relaxed_in": "r²SCAN", "starting_structure": "a calculated one from the Materials Cloud three-dimensional crystals database, as copied in the data set Massive Atomic Diversity"}, "values": {"electron_phonon_coupling_lambda": 0.29, "lambda_by_the_element_that_moves": {"Sr": 0.08, "Mg": 0.13, "Au": 0.09}, "three_lowest_branches_share_of_lambda_percent": 21, "most_strongly_coupled_share_of_the_zone_that_gives_half_of_lambda_percent": 44, "superconducting_temperature_K": 0.0, "superconducting_temperature_at_other_mu_star_K": {"0.10": 0, "0.16": 0}, "superconducting_temperature_anisotropic_K": 0.0, "sommerfeld_coefficient_with_phonon_enhancement_mJ_per_K2_per_mol_of_formula_units": 6.3, "states_of_both_spins_at_fermi_level_per_eV_per_atom": 0.52, "plasma_energy_eV": 4.3, "root_mean_square_fermi_speed_1e6_m_per_s": 0.6, "coupling_weighted_logarithmic_mean_phonon_energy_meV": 12, "coupling_weighted_root_mean_square_phonon_energy_meV": 17, "lambda_times_mean_square_phonon_energy_meV2": 82, "phonon_energy_below_which_half_of_lambda_lies_meV": 13, "highest_phonon_energy_meV": 30}, "ground_state": {"method": "r²SCAN", "program": "dft", "energy_above_hull_meV_per_atom": 0, "magnetic_order": "none"}, "notes_on_the_results": {"notes": ["With an eighth of the points on the mesh for the Fermi surface, λ comes out within 1%. The full mesh's density of states is within 3% of the converged one. The phonons' own mesh wasn't refined. At q = (0, 0, 0.5), q = (0, 1, 0), q = (0.5, 0.5, 0) and q = (0.5, 0.5, 0.5) in the reciprocal axes of the cell that is given, where a distortion would double the primitive cell, the phonons are merely interpolated, so an instability there could be missed."]}, "run_times": {"this_property": ["r²SCAN single point, 2 runs (8 atoms): 7 s (48 k-points) and 25 s (480 k-points) on 4 vCPUs (Intel Xeon).", "r²SCAN relaxation (8 atoms, 240 k-points, 4 steps): 5 s on 16 vCPUs (AMD EPYC).", "r²SCAN DFPT electron–phonon coupling with its ground state, Boltzmann resistivity and Eliashberg equations (8 atoms, 162 k-points, 6-point q-mesh, 3,072-point fine k- and q-mesh): 22 min on 60 vCPUs (AMD EPYC).", "Together these used 22 vCPU-hours."]}}